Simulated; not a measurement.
{"formula": "HfO2", "space_group": "Pnma", "property": "point defect", "of": {"defect": "interstitial Hf"}, "method": {"name": "HSE06 supercell at one k-point, with the atoms held where r²SCAN left them after a search in PBEsol, and corrected for its size", "program": "VASP 6.6.1, with our DFT code for the band gap and the permittivities, and pydefect 0.10.1 for the correction"}, "notes": ["Charges from +4 to +2 were calculated, in a supercell of 96 atoms whose images lie 10.8 Å apart. There, at one mean-value k-point, away from Γ, VASP relaxed ten defect structures with PBEsol, and then, with r²SCAN, the best at each charge that the defect held. A relaxation stops, often at its first step in the second functional, once it is predicted to gain under 4 meV more in the first or 8 meV in the second, and that gain is counted. One that runs out of steps may have up to 50 meV left. The size correction (after Kumagai and Oba) uses a static permittivity of 25 to 27 by axis.", "Where Hf has a partly filled d or f shell, its levels are less sure, since its structures and spins come from semilocal functionals, and a hybrid too can misplace such a shell.", "Each charge's spin was chosen at a k-point that splits degenerate levels, and in PBEsol unless another came close there, so a higher one may be the true one. Only its likeliest places were calculated, so a lower one may have been missed. Only the nearest neighbours are listed, so longer bonds may be left out.", "The remaining notes are on the crystal's structure and ground state.", "The gap in r²SCAN is typically 20 to 30% too narrow, by our tests."], "caution": "Some of these results are doubtful; see the notes after them.", "structure": {"cell": {"a": 5.541, "b": 3.317, "c": 6.468}, "sites": [["Hf", "4c", 0.2479, 0.25, 0.109], ["O", "4c", 0.3602, 0.25, 0.4244], ["O", "4c", 0.4775, 0.25, 0.8404]], "relaxed_in": "r²SCAN", "starting_structure": "a calculated one from the Materials Project"}, "values": {"host_band_gap_eV": 4.98, "stable_charges": null, "transition_levels": [{"charges": "+4/+3", "above_valence_band_eV": 2.73, "below_conduction_band_eV": 2.25}, {"charges": "+3/+2", "above_valence_band_eV": 2.95, "below_conduction_band_eV": 2.03}, {"charges": "+2/+1", "above_valence_band_eV": null, "below_conduction_band_eV": null}, {"charges": "+1/0", "above_valence_band_eV": null, "below_conduction_band_eV": null}]}, "ground_state": {"method": "r²SCAN", "program": "our DFT code", "energy_above_hull_meV_per_atom": 116, "magnetic_order": "none"}, "notes_on_the_results": {"notes": ["VASP then ran HSE06 on three of the defect's structures and on the perfect cell, with the atoms held. Those are the states that were stable in r²SCAN or might become so, with any other spin that lay lowest in PBEsol but that neither of the two could hold, and the hybrid hasn't tested any other charge. The valence-band top is the perfect cell's highest level, moved by r²SCAN's step from its k-point to the true top, and the gap of 5.0 eV is HSE06's by our DFT code. These values leave out spin–orbit coupling, which narrows the ground state's gap by 0.05 eV.", "As the Fermi level rises through the gap, the defect's charge seems to go from +4 to +3, then +2, then +1, then 0. (+4/+3) lies 2.73 eV above the valence-band top and 2.25 eV below the conduction-band bottom. (+3/+2) lies 2.95 eV above the valence-band top and 2.03 eV below the conduction-band bottom. (+2/+1) isn't settled: at a charge of +1, its electron might trap itself in so polar a crystal, and no distortion that would trap it was calculated. (+1/0) isn't settled: at a charge of +1, its electron might trap itself in so polar a crystal, and no distortion that would trap it was calculated. It isn't known whether the defect can turn negative.", "Counting from the valence-band top, the study from r²SCAN's energies, in the same gap, has (+4/+3) at 2.58 eV; (+3/+2) at 2.94 eV; (+2/+1) not settled; (+1/0) not settled. Not all of that study's levels are settled.", "At a charge of +4, it has 7 O at 1.89 to 2.12 Å, and one O atom has moved 0.8 Å away from it. At a charge of +3, with one unpaired electron and 70% of the atoms' spin on two Hf, it has 7 O at 1.95 to 2.36 Å, and one Hf atom has moved 1.2 Å away from it. At a charge of +2, it has 6 O at 1.99 to 2.40 Å, and one Hf atom has moved 1.1 Å away from it.", "The charge +3 is stable by only 0.11 eV, which is within this method's error, so it may not be stable at all. HSE06 often makes so wide a gap too narrow, by a few tenths of an eV or, in the widest, by over 2 eV, so levels may lie further from one edge or both than is given, and one just inside the true gap may be missed.", "The remaining notes are on the crystal's structure and ground state.", "The crystal lies 116 meV per atom above another structure of this formula, a measured one (COD 1528988) in space group P2_1/c."], "on_the_method": {"known_error": "This sort of defect wasn't checked systematically, but donors' levels deeper than 0.1 eV were 0.3 eV from measured ones on average, and anion vacancies' 0.5 eV."}}, "run_times": {"this_property": ["Our DFT code, r²SCAN single point (12 atoms, 72 k-points): 4 s on 4 vCPUs (Intel Xeon 6975P-C).", "Our DFT code, HSE06 single point (12 atoms, 54 k-points): 21 s on 16 vCPUs (AMD EPYC).", "Our DFT code, r²SCAN single point with band energies (12 atoms, 250 k-points, bands at 4 k-points): 8 s on 4 vCPUs (AMD EPYC 9R45).", "Our DFT code, r²SCAN DFPT Γ-point phonons, permittivity and Born charges with their ground state (12 atoms, 72 k-points, further k-points of its own for the field's response): 21 s on 16 vCPUs (AMD EPYC).", "pydefect, finite-size charge corrections, 16 runs: 2 to 3 s each on 4 vCPUs, summing to 35 s.", "Its runs, timed or not, include those on the perfect crystal, and the semilocal search for the defect's structures."]}}